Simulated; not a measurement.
{"formula": "Na2AgNpSe4", "space_group": "P2/m", "property": "electric field gradients and quadrupole couplings", "method": {"name": "r²SCAN", "program": "dft", "known_error": "In our tests on 74 crystals, none a known magnet or with a U, 83 quadrupole couplings lay typically 10% from the measured ones, but small ones can be far off, and in four salts with nearly degenerate d orbitals Fe's Mössbauer splittings were mostly 1.6 to 3 times too large."}, "notes": ["The gradients are for atoms at rest. Vzz is the tensor's principal value of largest size. A coupling is the size of eQVzz/h, for the isotope's tabulated quadrupole moment Q (Stone, IAEA, INDC(NDS)-0833, 2021). A site's number counts its element's sites in the structure's order.", "Spin–orbit coupling is left out, which can move the gradients at and beside Np. In our tests it moved some heavy elements' by next to nothing, and Bi's in Bi₂Se₃ by over half.", "The gradients are those of the magnetic state, whose order, uneven filling of the orbitals or slight distortion can give a site a gradient or an asymmetry that the structure's symmetry forbids. Where it makes a site's atoms differ, the largest is given. An NQR line leaves out the hyperfine field of that order, which would split it.", "The remaining notes are on the crystal's structure and ground state.", "A partly filled 5f shell has several states in r²SCAN, and a calculation can end in one that is up to 0.1 eV per atom above the lowest, with another gap and another ranking of the magnetic orders.", "The ground state's moments on neptunium are the spins alone, without the orbital moments that spin–orbit coupling brings. The real moments on neptunium, and their order, may be quite different, or they may vanish.", "r²SCAN puts the filled 5f levels of neptunium too high and the empty ones too low, which can close a gap, and then makes its magnetic order unreliable.", "r²SCAN can give a metal moments that are too large, or that the real one lacks, and can choose the wrong order."], "caution": "Some of these results are doubtful; see the notes after them.", "structure": {"cell": {"a": 6.739, "b": 4.164, "c": 7.389, "beta": 108.09}, "sites": [["Na", "1a", 0, 0, 0], ["Na", "1e", 0.5, 0.5, 0], ["Ag", "1f", 0, 0.5, 0.5], ["Np", "1g", 0.5, 0, 0.5], ["Se", "2m", 0.2483, 0, 0.731], ["Se", "2n", 0.2528, 0.5, 0.2719]], "relaxed_in": "r²SCAN", "starting_structure": "a calculated one from the Alexandria database"}, "values": {"sites": {"Na1": {"Vzz_1e21_V_per_m2": -0.36, "asymmetry": 0.09, "Vzz_axis": "at 22° to its shortest bond (to Se)", "isotope": "23Na", "quadrupole_coupling_size_MHz": 0.915, "highest_NQR_line_MHz": 0.458}, "Na2": {"Vzz_1e21_V_per_m2": 0.37, "asymmetry": 0.59, "Vzz_axis": "along a", "isotope": "23Na", "quadrupole_coupling_size_MHz": 0.926, "highest_NQR_line_MHz": 0.49}, "Ag": {"Vzz_1e21_V_per_m2": 2.33, "asymmetry": 0.13}, "Np": {"Vzz_1e21_V_per_m2": null}, "Se1": {"Vzz_1e21_V_per_m2": -10.6, "asymmetry": 0.41}, "Se2": {"Vzz_1e21_V_per_m2": 13.5, "asymmetry": 0.09}}}, "ground_state": {"method": "r²SCAN", "program": "dft", "energy_above_hull_meV_per_atom": 74, "magnetic_order": "ferromagnetic", "kind_of_order_is_decided_in_this_method": false}, "notes_on_the_results": {"notes": ["In 10²¹ V/m², Vzz comes out as −10.2 (asymmetry 0.93) at Np. That isn't given as a value, since the f shell may be partly filled, and this calculation can't be relied on for which of its orbitals are filled.", "At Ag, Se1 and Se2, a coarser mesh of k-points may change the gradient by up to a quarter, or by 0.04 × 10²¹ V/m² where it is small.", "Where the asymmetry is near 1, Vzz's sign and axis say little.", "The remaining notes are on the crystal's structure and ground state.", "The magnetic order is undecided, since the states that were compared may fill their orbitals differently."]}, "run_times": {"this_property": ["r²SCAN single point with electric field gradients, 2 runs (8 atoms, spin-polarised): 5.8 min (972 k-points) and 11 min (2,016 k-points) on 32 vCPUs (Intel Xeon)."]}}